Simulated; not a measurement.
{"material": "amorphous SiO₂/largely crystalline HfO₂ with an oxide layer of 50% Ho and 50% W", "family": "dipole layers between amorphous silica and largely crystalline hafnia", "design": {"dopant": "W", "codopant": "Ho", "share": 50}, "added_cations_1e14_per_cm2": {"Ho": 3.63, "W": 3.63}, "method": "Learned potentials made this structure. NEP89 quenched the two films, and PET-MAD relaxed them, and then, with every mass set to 25 u, melted the middle of the stack at 5000 K, held it at 3200 K for 4.5 ps, cooled it to 1400 K in 9 ps and then to 100 K, and relaxed it. r²SCAN in our DFT code at 500 eV (PAW, Γ point, dipole correction) then relaxed it for up to 12 steps, towards 0.12 eV/Å. Atoms tagged 0 stayed where the potentials put them, and those tagged 2 moved as one body. The undoped stacks' and crystalline oxides' values were calculated beforehand in our DFT code, with the same PAW files. A threshold shift is the vacuum step of a blank, which is the same stack with a layer of HfO₂, less this stack's. The learned potential is poor for open 4f shells, so it melted Y in place of Ho, and only the DFT relaxation tells the two apart. There Ho is trivalent, with its 4f electrons held in the core, so their levels are left out of the gap.", "check_against_measurements": "This method missed its check: for six elements, differences between mean shifts were 0.32 V off, where 0.25 was allowed and predicting no change gives 0.44. That supports a large change's direction, and not its size. The other quantities are unchecked. No measured shift was compared for Ho. No measured shift was compared for W.", "limits": "There is no silicon channel, gate metal or fixed charge, and the layer was put at the interface by hand. The potentials have no explicit long-range electrostatics. PET-MAD's energies favour large dipoles more than r²SCAN's do, so it probably exaggerates differences between layers. The slab's free faces can set its gap. The melt's height is fixed by an assumed volume for each oxide, which the added thickness mostly repeats.", "note": "This is one small glass. Its step scatters from glass to glass by 0.6 to 1.2 V, depending on the layer, so only the mean of many is a prediction. A state's shares are as our DFT code divides it among the atoms, and another division would give other shares.", "caution": "Some of these results are doubtful; see the notes after them.", "zero_of_the_shifts": "The blank only adds HfO₂ to HfO₂, which should shift nothing, yet its vacuum step lies 0.26 ± 0.05 V from that of the stack with no layer, for an unknown cause. So the zero of these shifts is unsure by about that much, and those from the blank were mostly more negative than the measured ones. This layer's mean shift is negative from the blank and positive from the stack with no layer, so the calculation doesn't show which way it moves a threshold.", "threshold_shift_of_all_cells_V": {"mean": -0.226, "standard_error": 0.082, "cells": 126, "mean_from_the_stack_with_no_layer": 0.037}, "r2SCAN": {"vacuum_step_hafnia_less_silica_eV": -0.36, "slab_gap_eV": 2.491, "highest_filled_state_shares": {"Si": 0.0, "O": 0.95, "Hf": 0.02, "Ho": 0.02, "W": 0.0}, "lowest_empty_state_shares": {"Si": 0.03, "O": 0.4, "Hf": 0.0, "Ho": 0.0, "W": 0.57}, "threshold_shift_V": -1.148, "largest_force_left_eV_per_angstrom": 0.694, "dopants": {"Ho": {"effective_coordination_number": 4.66, "oxygen_bond_angstrom": 2.22, "share_of_its_oxygens_on_Si": 0.4, "share_of_its_oxygens_on_Hf": 0.27}, "W": {"effective_coordination_number": 4.76, "oxygen_bond_angstrom": 1.85, "share_of_its_oxygens_on_Si": 0.37, "share_of_its_oxygens_on_Hf": 0.26}}, "Si_O_Si_bridges": 42, "oxygens_on_one_Si": 12, "O_O_bonds": 0}, "structure_from_the_learned_potentials": {"cell_angstrom": [10.5, 10.5, 30.0], "elements": "Si O O O O O O Si O Si O O Si O Si Si O O O O O O O Si O Si Si Si O Si O O Si O Si O O O Si Si O O O O O O Si Si O O O O O O Si Si O O O O O Si Si O O O O Si O Si O Si O Hf Hf O Hf Hf Hf O O Hf Hf O O Hf Hf O Hf O O O O O O O Hf O Hf Hf O O O Hf O O O O O O Hf O O Hf O O O Hf O O O Hf O O O Hf O Hf O O O O O O O Hf Hf O Hf Hf O O O O Ho O O W Ho W O O O Ho O O O O W O O O O O O O W O Ho O", "tags": "00010101010100010110011010101001110000010110100111100011001011001011111012222121222122121121212221111221221122111111122222211221112121211221211111111111111111111111111111", "positions_angstrom": [[4.192, 7.309, 6.246], [10.113, 2.678, 6.922], [5.676, 0.878, 5.124], [2.726, 4.323, 12.746], [7.445, 2.252, 6.629], [3.651, 1.974, 12.784], [2.158, 2.069, 6.4], [7.201, 9.392, 10.027], [2.629, 6.923, 6.018], [2.752, 0.779, 12.044], [1.363, 6.406, 8.346], [1.792, 5.909, 10.905], [7.486, 5.762, 8.58], [6.693, 7.176, 8.467], [5.198, 10.013, 5.943], [8.522, 1.34, 10.385], [8.448, 8.192, 6.379], [7.64, 5.196, 10.062], [8.832, 7.002, 13.01], [10.499, 6.681, 5.978], [5.989, 3.708, 5.256], [3.723, 3.251, 10.412], [10.139, 7.246, 10.534], [3.377, 1.341, 7.196], [9.977, 9.171, 12.493], [1.363, 6.176, 6.718], [10.433, 0.224, 12.444], [5.959, 2.256, 6.006], [7.824, 8.362, 11.115], [1.162, 3.162, 7.082], [6.44, 9.789, 6.964], [8.286, 2.828, 10.924], [0.612, 6.088, 9.819], [1.495, 0.181, 12.873], [8.837, 1.728, 7.226], [5.156, 6.067, 5.886], [8.263, 9.516, 8.782], [6.666, 4.734, 7.626], [5.213, 7.354, 9.084], [10.392, 2.181, 14.75], [4.788, 8.552, 5.339], [5.332, 4.066, 12.572], [4.66, 6.6, 10.34], [4.737, 2.256, 7.106], [7.236, 0.387, 10.684], [1.644, 3.34, 8.637], [6.424, 5.077, 6.032], [5.849, 4.419, 14.13], [9.873, 0.702, 10.991], [1.406, 1.999, 15.263], [4.778, 5.474, 14.776], [8.926, 6.031, 7.896], [8.643, 1.626, 8.834], [3.774, 10.405, 6.612], [3.917, 3.434, 12.045], [8.853, 4.299, 10.647], [4.245, 7.67, 7.843], [7.83, 5.786, 5.531], [5.657, 8.887, 9.832], [1.404, 4.589, 6.395], [9.368, 1.766, 15.898], [9.261, 7.937, 11.743], [8.938, 6.659, 6.386], [8.978, 0.225, 6.614], [9.837, 1.296, 13.495], [2.813, 1.052, 8.693], [10.192, 4.704, 9.82], [2.521, 2.374, 9.651], [1.878, 1.64, 10.928], [2.016, 5.793, 12.522], [3.016, 6.951, 13.028], [8.029, 9.513, 7.172], [9.001, 9.956, 19.054], [9.506, 1.522, 24.45], [4.258, 9.356, 23.349], [0.76, 7.917, 24.873], [6.007, 1.52, 24.45], [0.789, 3.223, 19.553], [9.506, 6.772, 24.449], [4.17, 9.592, 21.101], [2.508, 8.239, 23.056], [7.756, 9.358, 23.352], [2.508, 6.768, 24.446], [4.276, 4.395, 21.19], [0.754, 5.476, 24.815], [0.757, 4.105, 23.347], [9.467, 5.8, 20.776], [7.752, 5.478, 24.822], [2.461, 0.528, 20.581], [0.696, 9.622, 20.972], [7.758, 2.671, 24.876], [0.674, 4.604, 17.488], [6.008, 2.991, 23.061], [2.552, 9.675, 18.905], [7.759, 7.92, 24.876], [4.257, 7.917, 24.875], [7.756, 4.108, 23.35], [5.971, 9.634, 19.252], [7.678, 8.375, 19.639], [5.905, 0.531, 20.698], [7.757, 9.622, 21.243], [2.508, 2.988, 23.055], [4.255, 2.668, 24.874], [4.336, 8.278, 19.476], [7.752, 0.229, 24.825], [9.495, 0.269, 22.865], [7.748, 1.648, 20.831], [6.065, 7.152, 19.197], [0.76, 2.667, 24.874], [2.503, 0.264, 22.864], [2.581, 5.77, 20.792], [7.746, 6.922, 21.074], [4.319, 6.929, 21.007], [4.188, 3.156, 19.378], [9.984, 3.751, 14.471], [0.782, 6.874, 20.947], [5.842, 1.821, 19.091], [0.758, 9.355, 23.348], [9.506, 8.243, 23.061], [6.003, 0.268, 22.864], [0.754, 0.226, 24.817], [4.257, 4.106, 23.348], [2.504, 5.514, 22.863], [0.745, 1.689, 20.991], [9.76, 1.798, 19.022], [6.008, 6.769, 24.449], [6.001, 5.517, 22.863], [6.026, 5.741, 20.765], [2.369, 1.905, 19.031], [0.752, 4.386, 21.224], [4.258, 0.226, 24.82], [0.851, 7.586, 17.38], [6.008, 8.242, 23.061], [4.149, 1.634, 20.894], [9.495, 5.518, 22.864], [7.682, 3.178, 19.49], [9.495, 0.542, 20.745], [9.507, 2.993, 23.061], [2.508, 1.519, 24.447], [0.851, 8.214, 19.438], [4.257, 5.475, 24.819], [9.46, 7.344, 19.274], [7.733, 4.412, 21.257], [2.637, 8.578, 15.288], [3.376, 3.09, 15.477], [5.67, 3.059, 14.981], [2.351, 5.826, 15.646], [3.939, 7.318, 15.191], [4.495, 8.162, 11.94], [9.268, 5.363, 13.82], [7.556, 10.481, 16.912], [7.438, 4.96, 14.155], [0.617, 5.825, 13.332], [2.247, 10.366, 16.603], [2.589, 7.168, 19.253], [9.426, 4.337, 19.38], [4.496, 7.579, 16.829], [2.494, 4.406, 19.342], [9.03, 0.812, 17.454], [7.857, 2.454, 17.623], [6.041, 4.354, 19.295], [4.294, 3.285, 17.385], [9.747, 6.169, 15.539], [0.098, 10.439, 17.084], [9.171, 4.649, 12.163], [3.675, 10.072, 11.62], [0.792, 6.046, 16.516], [3.922, 1.016, 16.067], [5.896, 1.706, 16.811], [5.116, 8.126, 14.117]]}, "structure_after_r2SCAN": {"cell_angstrom": [10.5, 10.5, 30.0], "elements": "Si O O O O O O Si O Si O O Si O Si Si O O O O O O O Si O Si Si Si O Si O O Si O Si O O O Si Si O O O O O O Si Si O O O O O O Si Si O O O O O Si Si O O O O Si O Si O Si O Hf Hf O Hf Hf Hf O O Hf Hf O O Hf Hf O Hf O O O O O O O Hf O Hf Hf O O O Hf O O O O O O Hf O O Hf O O O Hf O O O Hf O O O Hf O Hf O O O O O O O Hf Hf O Hf Hf O O O O Ho O O W Ho W O O O Ho O O O O W O O O O O O O W O Ho O", "tags": "00010101010100010110011010101001110000010110100111100011001011001011111012222121222122121121212221111221221122111111122222211221112121211221211111111111111111111111111111", "positions_angstrom": [[4.192, 7.309, 6.246], [10.113, 2.678, 6.922], [5.676, 0.878, 5.124], [2.626, 4.216, 12.776], [7.445, 2.252, 6.629], [3.518, 1.872, 12.748], [2.158, 2.069, 6.4], [7.166, 9.4, 10.008], [2.629, 6.923, 6.018], [2.612, 0.699, 11.981], [1.363, 6.406, 8.346], [1.625, 5.795, 10.98], [7.486, 5.762, 8.58], [6.693, 7.176, 8.467], [5.198, 10.013, 5.943], [8.454, 1.354, 10.391], [8.448, 8.192, 6.379], [7.676, 5.228, 10.078], [8.725, 6.764, 12.826], [10.499, 6.681, 5.978], [5.989, 3.708, 5.256], [3.651, 3.199, 10.412], [10.05, 7.156, 10.419], [3.377, 1.341, 7.196], [9.961, 8.973, 12.433], [1.363, 6.176, 6.718], [10.29, 0.054, 12.491], [5.959, 2.256, 6.006], [7.77, 8.348, 11.083], [1.162, 3.162, 7.082], [6.44, 9.789, 6.964], [8.217, 2.856, 10.903], [0.563, 6.009, 9.769], [1.369, 0.118, 12.825], [8.837, 1.728, 7.226], [5.156, 6.067, 5.886], [8.263, 9.516, 8.782], [6.666, 4.734, 7.626], [5.213, 7.354, 9.084], [10.291, 2.012, 14.72], [4.788, 8.552, 5.339], [5.228, 3.921, 12.526], [4.649, 6.617, 10.346], [4.737, 2.256, 7.106], [7.157, 0.404, 10.636], [1.644, 3.34, 8.637], [6.424, 5.077, 6.032], [5.769, 4.271, 14.06], [9.732, 0.666, 11.093], [1.32, 1.76, 15.136], [4.912, 5.511, 14.664], [8.926, 6.031, 7.896], [8.643, 1.626, 8.834], [3.774, 10.405, 6.612], [3.803, 3.339, 12.033], [8.902, 4.273, 10.565], [4.245, 7.67, 7.843], [7.83, 5.786, 5.531], [5.63, 8.895, 9.792], [1.404, 4.589, 6.395], [9.342, 1.983, 15.991], [9.185, 7.798, 11.652], [8.938, 6.659, 6.386], [8.978, 0.225, 6.614], [9.641, 0.931, 13.681], [2.813, 1.052, 8.693], [10.162, 4.625, 9.59], [2.468, 2.343, 9.642], [1.764, 1.601, 10.879], [1.936, 5.707, 12.588], [3.021, 6.848, 12.954], [8.029, 9.513, 7.172], [8.704, 9.828, 18.744], [9.181, 1.428, 24.17], [3.933, 9.262, 23.069], [0.434, 7.823, 24.593], [5.682, 1.426, 24.17], [0.49, 3.08, 19.318], [9.181, 6.678, 24.169], [3.873, 9.496, 20.796], [2.183, 8.145, 22.776], [7.431, 9.264, 23.072], [2.183, 6.674, 24.166], [3.957, 4.303, 20.916], [0.429, 5.382, 24.536], [0.432, 4.011, 23.067], [9.17, 5.674, 20.477], [7.427, 5.384, 24.542], [2.163, 0.416, 20.332], [0.391, 9.512, 20.662], [7.433, 2.577, 24.596], [0.568, 4.46, 17.035], [5.682, 2.897, 22.781], [2.232, 9.562, 18.579], [7.433, 7.826, 24.597], [3.932, 7.823, 24.595], [7.431, 4.014, 23.07], [5.676, 9.565, 18.918], [7.385, 8.254, 19.364], [5.614, 0.408, 20.433], [7.432, 9.522, 20.947], [2.182, 2.894, 22.775], [3.93, 2.574, 24.595], [4.047, 8.169, 19.159], [7.427, 0.135, 24.545], [9.17, 0.175, 22.585], [7.485, 1.549, 20.537], [5.784, 7.056, 18.94], [0.435, 2.573, 24.594], [2.178, 0.17, 22.584], [2.27, 5.675, 20.514], [7.458, 6.816, 20.794], [4.014, 6.833, 20.706], [3.859, 3.034, 19.153], [9.985, 3.544, 14.199], [0.469, 6.778, 20.659], [5.521, 1.743, 18.893], [0.433, 9.261, 23.068], [9.181, 8.149, 22.781], [5.677, 0.174, 22.585], [0.429, 0.132, 24.537], [3.932, 4.012, 23.068], [2.179, 5.42, 22.583], [0.459, 1.605, 20.795], [9.666, 1.557, 18.727], [5.682, 6.675, 24.169], [5.676, 5.423, 22.583], [5.717, 5.655, 20.491], [2.089, 1.786, 18.804], [0.421, 4.297, 20.945], [3.933, 0.132, 24.54], [0.628, 7.286, 17.072], [5.683, 8.148, 22.781], [3.844, 1.529, 20.673], [9.17, 5.424, 22.584], [7.33, 3.091, 19.232], [9.227, 0.445, 20.465], [9.182, 2.899, 22.781], [2.182, 1.425, 24.168], [0.547, 8.088, 19.135], [3.932, 5.381, 24.539], [9.164, 7.226, 18.974], [7.435, 4.311, 20.965], [2.452, 8.381, 15.126], [3.244, 2.845, 15.26], [5.55, 2.929, 14.922], [2.484, 5.668, 15.528], [3.859, 7.227, 15.108], [4.425, 8.156, 11.925], [9.171, 5.156, 13.697], [7.406, 10.368, 16.412], [7.401, 4.661, 13.894], [0.661, 5.838, 13.629], [2.043, 10.202, 16.343], [2.286, 7.066, 18.98], [9.144, 4.18, 19.063], [4.315, 7.586, 16.768], [2.165, 4.303, 19.074], [8.832, 0.606, 17.178], [7.567, 2.135, 17.509], [5.714, 4.276, 19.011], [4.019, 3.061, 17.165], [9.431, 5.928, 15.379], [-0.184, 10.206, 16.632], [9.592, 4.561, 11.978], [3.526, 10.0, 11.503], [0.726, 5.865, 16.054], [3.749, 0.779, 15.782], [5.645, 1.425, 16.676], [4.989, 8.157, 14.07]]}, "notes_on_the_results": {"known_limit": "Where our DFT code holds a lanthanide's 4f shell in the core, it uses pslibrary's PAW files with an added f projector. That projector was set by agreement with VASP, so a repeat in VASP isn't wholly independent. "}, "run_times": ["melt and quench of 2 cells with the learned potential PET-MAD, 64 runs (170 atoms): 2,266 to 6,085 s each on 4 vCPUs (AMD EPYC, Intel Xeon).", "r²SCAN relaxation in our DFT code, 127 runs (170 atoms): 151 to 2,371 s each on 16 vCPUs (AMD EPYC, Intel Xeon).", "HSE06 single point in our DFT code, 4 runs (170 atoms): 523 to 592 s each on 16 vCPUs (AMD EPYC)."]}